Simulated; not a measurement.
{"formula": "Tl2Pt(IO3)6", "space_group": "R-3", "property": "relaxed structure and formation energy", "method": {"name": "r²SCAN", "program": "our DFT code", "known_error": "On oxides and halides in our tests, it missed measured formation enthalpies by 0.07 eV per atom and volumes by 1% on average. Its competing phases and elements may have used any of our builds. Put on one zero, their energies agreed within 0.13 meV per atom in nine of ten, but about one magnetic run in fifty ended in another state."}, "notes": ["A learned potential took the relaxation's first steps, and DFT finished it. No distortion of lower symmetry was looked for, except any that an order of spins or orbitals brings, so the crystal may be unstable against one.", "The values with spin–orbit coupling rest on a further run, with no atom moved. All the others leave it out. In our tests on six compounds, our DFT code and VASP differed by 0.01 eV per atom on average in the coupling's effect on the formation energy.", "The hull is built from a list of measured and predicted phases of these elements, in the same method. Most of those were relaxed by a learned potential and then loosely by DFT, which in a few left the potential's cell as it was.", "In our tests the cohesive energies of 22 transition metals missed by 0.4 eV per atom on average, and a compound carries its elements' errors in proportion.", "Without spin–orbit coupling, which lowers free atoms of Tl, Pb, Bi and Po, the cohesive energy is too high.", "A label such as O1 counts that element's sites, in the structure's order.", "The formation energy is relative to hcp Tl, fcc Pt, solid I₂ and O₂ molecules.", "Our list of phases has no other structure of this formula, so none was compared.", "In our tests on compounds of Rh, Ir, Pd, Pt or Au with oxygen or a halogen, the gap in r²SCAN was typically 30 to 50% narrower than HSE06's, which may itself be too wide."], "values": {"formation_energy_eV_per_atom": -0.424, "energy_above_hull_meV_per_atom": 0, "cohesive_energy_eV_per_atom": 2.96, "band_gap_eV": 2.53, "gap_is_direct": true, "least_direct_gap_eV": 2.53, "density_g_per_cm3": 6.35, "volume_Å3_per_atom": 16.0, "magnetic_order": "none", "formation_energy_with_spin_orbit_eV_per_atom": -0.399, "band_gap_with_spin_orbit_eV": 2.51, "least_direct_gap_with_spin_orbit_eV": 2.51, "dimensions_of_bonding": 3, "is_polar": false, "nearest_neighbours_Å": {"I–O": 1.8, "Pt–O": 2.0, "Tl–O": 2.89}, "neighbours": {"Tl": "9 O (3 at 2.89, 3 at 3.03 and 3 at 3.04 Å) [3 more O at 3.63 Å]", "Pt": "6 O at 2.00 Å [PtO₆ octahedron, angles 86 to 94°]", "I": "3 O (1 at 1.80, 1 at 1.81 and 1 at 1.91 Å) [IO₃ trigonal pyramid]", "O1": "1 I at 1.81 Å and 1 Tl at 2.89 Å (I–O–Tl 110°)", "O2": "1 I at 1.80 Å and 1 Tl at 3.04 Å (I–O–Tl 136°)", "O3": "1 I at 1.91 Å, 1 Pt at 2.00 Å (I–O–Pt 127°) and 1 Tl at 3.03 Å"}, "shortest_distances_of_other_pairs_Å": {"Tl–Pt": 3.82, "Tl–Tl": 3.84}, "lowest_mixture_of_other_formulas": [{"formula": "Tl(IO3)3", "space_group": "R-3", "share_of_atoms": 0.481, "formation_energy_eV_per_atom": -0.376, "structure_is_from": "the Materials Project"}, {"formula": "I2O5", "space_group": "P2_1/c", "share_of_atoms": 0.285, "formation_energy_eV_per_atom": -0.221, "structure_is_from": "the Materials Project"}, {"formula": "Tl2Pt2O7", "space_group": "Fd-3m", "share_of_atoms": 0.204, "formation_energy_eV_per_atom": -0.852, "structure_is_from": "the Materials Project"}, {"formula": "I2", "share_of_atoms": 0.03}], "energy_above_that_mixture_meV_per_atom": -6}, "structure": {"cell": {"a": 11.423, "c": 11.469}, "sites": [["Tl", "6c", 0, 0, 0.3327], ["Pt", "3a", 0, 0, 0], ["I", "18f", 0.0222, 0.4131, 0.7748], ["O", "18f", 0.0475, 0.57, 0.3615], ["O", "18f", 0.0613, 0.5347, 0.122], ["O", "18f", 0.0747, 0.9152, 0.1074]], "relaxed_in": "r²SCAN", "before_relaxation": {"source": "a guess, made by putting other elements into another crystal's structure, and relaxing or resizing it with learned potentials", "space_group": "R-3", "cell": {"a": 11.351, "c": 11.475}, "sites": [["Tl", "6c", 0, 0, 0.333], ["Pt", "3a", 0, 0, 0], ["I", "18f", 0.0208, 0.4117, 0.7754], ["O", "18f", 0.0486, 0.57, 0.3624], ["O", "18f", 0.0638, 0.5346, 0.1202], ["O", "18f", 0.0726, 0.9129, 0.1085]]}}, "notes_on_the_results": {"notes": ["Through its 9 O, Tl shares a face with 1 Pt, and corners with 9 I. Through its 6 O, Pt shares faces with 2 Tl, and corners with 6 I. Through its 3 O, I shares corners with 3 Tl and 1 Pt.", "The relaxed crystal is itself among the listed phases, one built by analogy with a form of Tl₂TiI₆O₁₈.", "No moments survive from a start with parallel spins.", "The band gap is direct, at the zone-boundary point k = (0, 1, 0.5). Here k is in the reciprocal axes of the conventional cell."]}, "run_times": {"relaxation_and_ground_state": ["The learned potential PET-MAD, first guess at the structure, which DFT may not use (27 atoms): 10 s on 4 vCPUs (AMD EPYC).", "Our DFT code, r²SCAN single point, 2 runs (27 atoms, 3×3×3 k-mesh): 25 s and 29 s (spin-polarised) on 4 vCPUs (Intel Xeon).", "Our DFT code, r²SCAN relaxation, 2 runs (27 atoms): 7 s (3×3×3 k-mesh, 10 steps) and 18 s (100 k-points, 2 steps) on 16 vCPUs.", "Our DFT code, r²SCAN single point with band energies (27 atoms, 3×3×3 k-mesh, bands at 26 k-points): 18 s on 16 vCPUs (Intel Xeon).", "Our DFT code, r²SCAN single point with band energies (27 atoms, 3×3×3 k-mesh, bands at 3 k-points): 19 s on 4 vCPUs (Intel Xeon).", "Our DFT code, r²SCAN+SOC single point with band energies (27 atoms, 3×3×3 k-mesh, bands at 9 k-points): 12 s on 16 vCPUs (AMD EPYC).", "Together these used 20 vCPU-minutes."]}}